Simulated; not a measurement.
{"formula": "Cu3NbTe4", "space_group": "P-43m", "property": "piezoelectric response", "method": {"name": "r²SCAN+rVV10, from the Berry phases and stresses of strained cells, the Born charges and the vibrations at Γ, at 0 K, with the response to a field in r²SCAN", "program": "dft", "known_error": "In our tests of r²SCAN on three crystals like wurtzite, d₃₃ was 2 to 20% from the measured one, and a soft crystal's coefficients, or those whose electrons' and atoms' parts largely cancel, can be much further off."}, "notes": ["The coefficients are the independent ones of one domain, in Voigt's notation, with x along a and y in the plane of a and b. e is for a held strain, and d for a free crystal.", "The values leave out spin–orbit coupling.", "The remaining notes are on the crystal's structure and ground state.", "r²SCAN+rVV10 puts Cu's and Ag's filled d levels too high, so such a compound's gap is typically 0.6 to 1.1 eV too narrow, and can close."], "values": {"largest_longitudinal_e_C_per_m2": 0.11, "largest_longitudinal_d_pC_per_N": 2.2, "largest_shear_d_pC_per_N": 3.9, "size_of_hydrostatic_d_pC_per_N": 0.0, "largest_longitudinal_g_mV_m_per_N": 25.8, "largest_thickness_coupling_k2_percent": 0.2, "largest_shear_thickness_coupling_k2_percent": 0.4, "largest_clamped_film_e31f_C_per_m2": 0.1, "largest_harvesting_figure_GPa": 0.1, "e_C_per_m2": {"e14": -0.1}, "d_pC_per_N": {"d14": -3.9}, "elastic_constants_GPa": {"C11": 71.6, "C12": 21.3, "C44": 25.1}}, "structure": {"cell": {"a": 5.905}, "sites": [["Cu", "3c", 0, 0.5, 0.5], ["Nb", "1b", 0.5, 0.5, 0.5], ["Te", "4e", 0.2407, 0.2407, 0.2407]], "relaxed_in": "r²SCAN+rVV10", "starting_structure": "a calculated one from the Materials Project"}, "ground_state": {"method": "r²SCAN+rVV10", "program": "dft", "energy_above_hull_meV_per_atom": 0, "magnetic_order": "none"}, "notes_on_the_results": {"notes": ["The longitudinal e is largest in size along [111], at −0.11 C/m². Of that, +0.15 comes from the electrons with the atoms held, and −0.26 from the atoms' shifts, to which the vibration at 102 cm⁻¹ (76% Te, 12% Nb and 12% Cu, by kinetic energy) gives −0.16.", "A plate's most nearly longitudinal thickness vibration has a coupling k² of up to 0.2%, with the plate's normal along [111]. Along it, the static permittivity with the cell held is 9.8, and the stiffness against stretching is 71 GPa. A shear thickness vibration's k² is up to 0.4%, with the normal along [110].", "In a film that its substrate holds in the plane, the transverse coefficient e₃₁,f, which is the charge on its faces for a stretch in the plane, is up to 0.10 C/m² in size, with the film's normal along (x, y, z) = (0.38, 0.38, 0.84). The harvesting figure e₃₁,f²/ε is up to 0.1 GPa, with the normal along (x, y, z) = (0.38, 0.38, 0.84), where the film's relative permittivity is 9.8.", "In size, the largest longitudinal d is 2.2 pC/N, along [111]. The largest voltage coefficient g of a plate with electrodes on its faces, which is d over the free crystal's permittivity, both along its normal, is 25.8 mV m/N, along [111]. The largest shear coefficient of any cut is 3.9 pC/N in size, with the field along [001], and the shear in the plane normal to the field. The crystal isn't polar, so an equal pressure on all sides gives no polarisation."]}, "run_times": {"this_property": ["r²SCAN+rVV10 finite-difference Γ-point phonons with their ground state (8 atoms, 5×5×5 k-mesh): 49 s on 16 vCPUs (AMD EPYC).", "r²SCAN DFPT permittivity and Born charges with their ground state (8 atoms, 5×5×5 k-mesh, 10×10×10 k-mesh for the field's response in a reduced basis): 4.5 min on 4 vCPUs (AMD EPYC).", "r²SCAN+rVV10 single point with Berry-phase polarisation, 3 runs (8 atoms, 6×6×6 k-mesh): 75 s to 2.1 min each on 4 vCPUs (AMD EPYC), summing to 5.4 min.", "Together these used 53 vCPU-minutes."]}}